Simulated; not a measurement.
{"formula": "Ti6ZnBi", "space_group": "Pm-3", "property": "surface energy and work function", "of": {"face": "(1 0 0)", "terminations": ["half a plane of Ti, with Ti2Zn at 1.25 Å beneath it as cut", "half a plane of Ti, with Ti2Bi at 1.35 Å beneath it as cut"]}, "method": {"name": "r²SCAN on a slab", "program": "dft"}, "notes": ["The cut leaves half of one plane on each side, and a face that ends in a whole plane can have very different values.", "The slab's two sides differ, so its energy and stress are their means, and any pair of numbers is in the order of the terminations.", "The slab is bare and stoichiometric. A learned potential (PET-OMat) chose its cut and starting positions, from which r²SCAN relaxed it, with its middle held.", "The values leave out spin–orbit coupling.", "The remaining notes are on the crystal's structure and ground state.", "r²SCAN can give a metal moments that are too large, or that the real one lacks, and can choose the wrong order."], "caution": "Some of these results are doubtful; see the notes after them.", "structure": {"cell": {"a": 5.194}, "sites": [["Ti", "6f", 0.2401, 0, 0.5], ["Zn", "1a", 0, 0, 0], ["Bi", "1b", 0.5, 0.5, 0.5]], "relaxed_in": "r²SCAN", "starting_structure": "a calculated one from the Open Quantum Materials Database", "slab": {"atoms": 32, "thickness_A": 10.4, "surface_cell": {"a": 7.34, "b": 7.35, "gamma": 90.0}}}, "values": {"mean_surface_energy_J_per_m2": null, "work_function_eV": null}, "ground_state": {"method": "r²SCAN", "program": "dft", "energy_above_hull_meV_per_atom": 41, "magnetic_order": "antiferromagnetic", "kind_of_order_is_decided_in_this_method": false}, "notes_on_the_results": {"notes": ["Those differ slightly, which adds to the error of any difference between the runs, and can by itself fail a check.", "The slab, or the cell that it's set against, may not have kept the crystal's state of spins and orbitals. So its figures are unreliable, and none is given as a value.", "The cut breaks 33.4 Ti–Ti (2.49 to 3.21 Å), 11.1 Ti–Bi (2.91 to 2.95 Å) and 11.1 Ti–Zn (2.87 to 2.90 Å) bonds per nm², for the two new faces together.", "The remaining notes are on the crystal's structure and ground state.", "The magnetic order is undecided, since the lowest states are too close to rank with confidence.", "In its magnetic order, a distortion strains the crystal by up to 0.2% and shifts atoms by up to 0.03 Å, which is averaged out in the structure that is given."], "on_the_method": {"known_error": "None applies, since it gives no value."}}, "run_times": {"this_property": ["The learned potential PET-OMat, first guess at the structure, which DFT may not use (16 atoms): 10 s on 4 vCPUs (AMD EPYC).", "The learned potential PET-OMat, screening and relaxations of candidate slabs, 3 runs (at most 96 atoms): from 42 s (1 face) to 2.3 min (7 faces) on 16 vCPUs (AMD EPYC), summing to 4.9 min.", "r²SCAN relaxation in a fixed cell, 5 runs (spin-polarised, cell with vacuum): from 3.0 min (32 atoms, 25 k-points, 5 steps) to 21 min (64 atoms, 15 k-points, 5 steps) on 16 vCPUs (Intel Xeon), summing to 50 min.", "r²SCAN single point, 10 runs (spin-polarised): from 2.8 min (16 atoms, 832 k-points) to 35 min (64 atoms, 40 k-points, cell with vacuum) on 16 vCPUs, summing to 84 min.", "r²SCAN relaxation in a fixed cell, with its SCF unconverged (48 atoms, 20 k-points, spin-polarised, cell with vacuum): 69 min on 16 vCPUs (Intel Xeon).", "r²SCAN relaxation in a fixed cell, unfinished (48 atoms, 20 k-points, spin-polarised, cell with vacuum): 10 h on 32 vCPUs (Intel Xeon).", "r²SCAN relaxation in a fixed cell (48 atoms, 20 k-points, spin-polarised, cell with vacuum, 6 steps): 58 min on 16 vCPUs (Intel Xeon).", "Together these used 391 vCPU-hours.", "These runs were for 7 cuts of its faces together."]}}